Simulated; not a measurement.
{"formula": "Hf6RuIr5", "space_group": "P2/m", "property": "plasma frequency and Fermi velocity", "method": {"name": "r²SCAN", "program": "The DFT code and BoltzTraP2 26.3.1", "known_error": "In our tests on 28 metals, its plasma frequencies missed the measured ones by 13% in the median and were mostly too high, most of all in the magnets Fe and FeSn, at 1.7 and 2.6 times the measured."}, "notes": ["BoltzTraP2 interpolated the bands from 2076 irreducible k-points. The sums over the Fermi surface are at 300 K, without spin–orbit coupling. The plasma frequency is Drude's, unscreened. All electrons are taken to have one mean free path λ, which isn't calculated. Correlations that make electrons heavier are left out."], "values": {"plasma_frequency_eV": 3.75, "rms_fermi_velocity_1e5_m_per_s": 4.26, "resistivity_times_mean_free_path_1e-16_ohm_m2": 16.5, "lowest_plasma_frequency_eV": 3.13, "highest_plasma_frequency_eV": 4.45, "resistivity_times_mean_free_path_along_best_axis_1e-16_ohm_m2": 11.6, "resistivity_times_mean_free_path_along_worst_axis_1e-16_ohm_m2": 21.0}, "structure": {"cell": {"a": 4.732, "b": 6.201, "c": 7.32, "beta": 104.92}, "sites": [["Hf", "2i", 0, 0.2502, 0], ["Hf", "4o", 0.3587, 0.2499, 0.6626], ["Ru", "1d", 0.5, 0, 0], ["Ir", "1e", 0.5, 0.5, 0], ["Ir", "2m", 0.1183, 0, 0.317], ["Ir", "2n", 0.1148, 0.5, 0.3179]], "relaxed_in": "r²SCAN", "starting_structure": "a calculated one from the Alexandria database"}, "ground_state": {"method": "r²SCAN", "program": "dft", "energy_above_hull_meV_per_atom": 73, "magnetic_order": "none"}, "notes_on_the_results": {"notes": ["The plasma frequency is 4.45 eV at 13° from [10−1], 3.55 along b and 3.13 at 12° from [101], with a root mean square of 3.75. On their own k-mesh, these sums have 0.51 states per eV and atom at the Fermi level.", "The resistivity times λ is 11.6 × 10⁻¹⁶ Ω m² at 15° from [10−1] and 21.0 across that direction, with a harmonic mean of 16.5."]}, "run_times": {"this_property": ["r²SCAN single point with band energies, 8 runs (12 atoms, 216 k-points): from 20 s (bands at 108 k-points) to 79 s (bands at 1,038 k-points) on 16 vCPUs (Intel Xeon), summing to 6.6 min.", "BoltzTraP2, band interpolation and Boltzmann transport, 4 runs (12 atoms, 8 bands): from 5 s (108 irreducible k-points) to 28 s (2,076 irreducible k-points) on 4 vCPUs (AMD EPYC), summing to 48 s.", "Together these used 1.8 vCPU-hours."]}}